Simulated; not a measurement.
{"formula": "K2VTe3", "space_group": "P-1", "property": "relaxed structure and formation energy", "method": {"name": "r²SCAN+rVV10", "program": "dft"}, "notes": ["The values with spin–orbit coupling rest on a further run, with no atom moved and the spins started along c. All the others leave it out.", "The hull is built from a list of measured and predicted phases of these elements, in the same method. Most of those were relaxed by a learned potential and then loosely by DFT, which in a few left the potential's cell as it was.", "In our tests the cohesive energies of 22 transition metals missed by 0.4 eV per atom on average, and a compound carries its elements' errors in proportion.", "A label such as K1 counts that element's sites, in the structure's order.", "The formation energy is relative to bcc K, bcc V and trigonal Te.", "Our list of phases has no other structure of this formula, so none was compared.", "Its gap is called direct or indirect in the zone of the magnetic cell, which is twice as large as the crystal's primitive cell and folds its bands.", "Without a U, the gap in r²SCAN+rVV10 of a compound with moments on an open d shell can be several times too narrow.", "r²SCAN+rVV10 can choose the wrong magnetic order, or give one to a crystal that really has none."], "caution": "Some of these results are doubtful; see the notes after them.", "structure": {"cell": {"a": 7.316, "b": 7.628, "c": 9.043, "alpha": 73.57, "beta": 70.87, "gamma": 69.73}, "sites": [["K", "2i", 0.0905, 0.1837, 0.1374], ["K", "2i", 0.3757, 0.5238, 0.3144], ["V", "2i", 0.3683, 0.0508, 0.6753], ["Te", "2i", 0.136, 0.3706, 0.7216], ["Te", "2i", 0.2763, 0.9169, 0.4842], ["Te", "2i", 0.3856, 0.8125, 0.9274]], "relaxed_in": "r²SCAN+rVV10", "before_relaxation": {"source": "a calculated one from the Open Quantum Materials Database", "space_group": "P-1", "cell": {"a": 7.581, "b": 7.877, "c": 9.216, "alpha": 74.05, "beta": 68.41, "gamma": 67.84}, "sites": [["K", "2i", 0.0957, 0.1884, 0.1314], ["K", "2i", 0.3484, 0.5507, 0.3101], ["V", "2i", 0.3804, 0.0489, 0.662], ["Te", "2i", 0.1612, 0.3696, 0.7192], ["Te", "2i", 0.2639, 0.9392, 0.4862], ["Te", "2i", 0.3817, 0.8173, 0.9107]]}}, "values": {"formation_energy_eV_per_atom": -0.85, "energy_above_hull_meV_per_atom": 39, "cohesive_energy_eV_per_atom": 3.23, "band_gap_eV": 0.69, "gap_is_direct": false, "least_direct_gap_eV": 0.71, "density_g_per_cm3": 3.87, "volume_Å3_per_atom": 36.58, "magnetic_order": "antiferromagnetic", "kind_of_order_is_decided_in_this_method": true, "net_moment_μB_per_formula_unit": 0.0, "formation_energy_with_spin_orbit_eV_per_atom": -0.845, "band_gap_with_spin_orbit_eV": 0.67, "dimensions_of_bonding": 3, "is_polar": false, "nearest_neighbours_Å": {"V–Te": 2.49, "K–Te": 3.46}, "neighbours": {"K1": "7 Te at 3.52 to 3.71 Å", "K2": "7 Te at 3.46 to 3.84 Å", "V": "4 Te (1 at 2.49, 1 at 2.50 and 2 at 2.59 Å) and 1 V at 3.27 Å [VTe₄ tetrahedron, angles 102 to 113°]", "Te1": "1 V at 2.50 Å and 5 K at 3.57 to 3.82 Å", "Te2": "2 V at 2.59 Å (78° apart) and 4 K at 3.50 to 3.84 Å", "Te3": "1 V at 2.49 Å and 5 K at 3.46 to 3.71 Å"}, "lowest_mixture_of_other_formulas": [{"formula": "K5Te3", "space_group": "I4/m", "share_of_atoms": 0.533, "formation_energy_eV_per_atom": -1.177, "structure_is_from": "the Materials Project"}, {"formula": "VTe2", "space_group": "Pa-3", "share_of_atoms": 0.4, "formation_energy_eV_per_atom": -0.547, "structure_is_by_analogy": true}, {"formula": "VTe", "space_group": "P6_3/mmc", "share_of_atoms": 0.067, "formation_energy_eV_per_atom": -0.633, "structure_is_from": "the Materials Project"}], "energy_above_that_mixture_meV_per_atom": 39}, "notes_on_the_results": {"notes": ["DFT reaches this structure both by itself and after a learned potential has taken the relaxation's first steps. No distortion of lower symmetry was looked for, except any that an order of spins or orbitals brings, so the crystal may be unstable against one.", "Through its 4 Te, V shares an edge with 1 V. That count leaves out K.", "Against the structure on which the magnetic orders were first compared, the lowest one's relaxation strains the crystal by up to 1.5% and shifts atoms by up to 0.09 Å."], "on_the_method": {"known_error": "On compounds with a large volume per atom in our tests, it missed measured formation enthalpies by 0.06 eV per atom and volumes by 1.7% on average. Its competing phases and elements may have used any of our builds. Put on one zero, their energies agreed within 0.13 meV per atom in nine of ten, but about one magnetic run in fifty ended in another state."}}, "run_times": {"relaxation_and_ground_state": ["The learned potential PET-OMat, first guess at the structure, which DFT may not use (12 atoms): 13 s on 4 vCPUs (AMD EPYC).", "r²SCAN+rVV10 single point, 23 runs: from 9 s (12 atoms, 3×3×3 k-mesh, spin-polarised) to 50 s (24 atoms, 60 k-points, spin-polarised, light settings) on 16 vCPUs (AMD EPYC), summing to 10 min.", "r²SCAN+rVV10 relaxation, 5 runs (spin-polarised): from 28 s (12 atoms, 48 k-points, 6 steps) to 74 s (12 atoms, 100 k-points, 8 steps) on 16 vCPUs (AMD EPYC), summing to 4.4 min.", "r²SCAN+rVV10 single point with band energies, 4 runs (24 atoms, spin-polarised): from 32 s (16 k-points, bands at 15 k-points) to 2.0 min (50 k-points, bands at 107 k-points) on 16 vCPUs (AMD EPYC), summing to 5.0 min.", "r²SCAN+rVV10+SOC single point with band energies (24 atoms, 16 k-points, bands at 15 k-points): 1.7 min on 16 vCPUs (AMD EPYC).", "Together these used 5.7 vCPU-hours."]}}